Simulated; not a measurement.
{"formula": "La2CoPtO6", "space_group": "R-3", "property": "effective masses", "method": {"name": "r²SCAN+U without spin–orbit coupling or phonons, as the bare bands' conductivity masses, averaged over each edge's carriers at 300 K", "program": "The DFT code and BoltzTraP2 26.3.1", "known_error": "We have no test on magnets, whose masses depend strongly on the functional and the U."}, "notes": ["A carrier's mass is the harmonic mean over directions.", "The distance to the next band is the least at one k-point, among the states within 0.1 eV of the edge.", "The masses are averaged over magnetic domains.", "Spin–orbit coupling on its heavy atoms can change the masses markedly.", "The moments are held in their order, which a real crystal may have lost at 300 K. Another order, even of nearly the same energy, can halve or double a heavy mass.", "These masses can depend strongly on the U, and with the same U two codes differed by a quarter in one of our tests. Real carriers in such a crystal may hop as small polarons, which are left out.", "The remaining notes are on the crystal's structure and ground state.", "In our tests on oxides, the gap in r²SCAN with a U missed measured ones by 0.5 eV on average, and was about as often too wide as too narrow.", "r²SCAN+U can choose the wrong magnetic order, or give one to a crystal that really has none."], "values": {"electron_mass_mₑ": 2.5, "electron_masses_by_direction_mₑ": {"in the ab plane": 2.5, "along c": 2.5}, "electron_density_of_states_mass_mₑ": 5.5, "effective_density_of_conduction_states_at_300_K_per_cm3": 3.2e+20, "distance_to_the_next_conduction_band_of_its_spin_eV": 0.15, "hole_mass_mₑ": 2.5, "hole_masses_by_direction_mₑ": {"in the ab plane": 2.3, "along c": 2.9}, "hole_density_of_states_mass_mₑ": 3.0, "effective_density_of_valence_states_at_300_K_per_cm3": 1.3e+20, "distance_to_the_next_valence_band_of_its_spin_eV": 0.01}, "structure": {"cell": {"a": 5.705, "c": 13.333}, "sites": [["La", "6c", 0, 0, 0.2511], ["Co", "3a", 0, 0, 0], ["Pt", "3b", 0, 0, 0.5], ["O", "18f", 0.0037, 0.4188, 0.2492]], "relaxed_in": "r²SCAN+U (U = 2.3 eV on Co)", "starting_structure": "a calculated one from the Alexandria database"}, "ground_state": {"method": "r²SCAN+U", "program": "dft", "energy_above_hull_meV_per_atom": 11, "magnetic_order": "antiferromagnetic"}, "notes_on_the_results": {"notes": ["The magnetic cell is twice as large as the crystal's primitive cell. That folds the bands, so the next band can be the same one, brought from another wavevector.", "The remaining notes are on the crystal's structure and ground state.", "The crystal lies 11 meV per atom above another structure of this formula, one from our own calculations in space group P2_1/c."]}, "run_times": {"this_property": ["r²SCAN+U single point with band energies, 5 runs (20 atoms, 200 k-points, spin-polarised): from 56 s (bands at 132 k-points) to 1.8 min (bands at 320 k-points) on 16 vCPUs (AMD EPYC), summing to 6.8 min.", "BoltzTraP2, band interpolation and Boltzmann transport (20 atoms, 14 bands, 665 irreducible k-points): 15 s on 4 vCPUs (AMD EPYC).", "Together these used 1.8 vCPU-hours."]}}